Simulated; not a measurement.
{"formula": "YOF", "space_group": "Fddd", "property": "Seebeck coefficient against doping and temperature", "of": {"carriers": "electrons"}, "method": {"name": "Boltzmann equation at a constant relaxation time, on r²SCAN's bands with spin–orbit coupling", "program": "The DFT code and BoltzTraP2 26.3.1", "known_error": "In our only tests with gaps over 1 eV in r²SCAN, on three oxides and TiCoSb, whose gaps reach 2.2 eV, it fell short of all 14 measured coefficients, typically by a third."}, "notes": ["BoltzTraP2 interpolated the bands from 216 k-points that symmetry leaves distinct, and misses further points near the edges by about 1 meV.", "Each mass is that of one parabolic band with as many electrons and the same conductivity or Seebeck coefficient.", "The values without an axis are for grains of all orientations side by side.", "While one sign of carrier conducts, the coefficient depends on how the relaxation time changes with energy, and not on its length. The second set of values has scattering in proportion to the density of states, which in doped crystals missed measurements by more, nearly always falling short, and sometimes had the wrong sign.", "The highest power factor is sought among the dopings of 10¹⁷ to 10²¹ per cm³ that give the coefficient the carriers' own sign, and leave the Fermi level within 0.5 eV of the gap.", "Doping only moves the Fermi level in the static crystal's bands, which is crude at 10²¹ per cm³. Phonon drag and polarons are left out, and whether the crystal can be so doped or so heated isn't calculated.", "The remaining notes are on the crystal's structure and ground state.", "The gap in r²SCAN is typically 20 to 30% too narrow, by our tests."], "caution": "Some of these results are doubtful; see the notes after them.", "values": {"net_doping_per_cm3": [1e+18, 1e+19, 1e+20, 1e+21], "seebeck_coefficient_microvolt_per_K": {"300 K": [-421, -229, -78, null], "600 K": [-512, -316, -138, null], "900 K": [-567, -370, -184, -69]}, "seebeck_coefficient_with_scattering_by_density_of_states_microvolt_per_K": {"300 K": [-371, -184, -50, null], "600 K": [-462, -267, -97, null], "900 K": [-513, -316, -134, 0]}, "seebeck_coefficient_by_axis_microvolt_per_K": {"a": {"300 K": [-423, -231, -80, null], "600 K": [-516, -320, -142, null], "900 K": [-572, -375, -190, -78]}, "b": {"300 K": [-421, -229, -77, null], "600 K": [-511, -315, -137, null], "900 K": [-566, -369, -183, -65]}, "c": {"300 K": [-420, -228, -76, null], "600 K": [-509, -313, -135, null], "900 K": [-562, -365, -178, -59]}}, "conductivity_over_relaxation_time_1e18_per_ohm_m_s": {"300 K": [0.048, 0.48, 4.6, null], "600 K": [0.046, 0.46, 4.5, null], "900 K": [0.044, 0.44, 4.3, 33]}, "conductivity_over_relaxation_time_by_axis_1e18_per_ohm_m_s": {"a": {"300 K": [0.051, 0.51, 5.0, null], "600 K": [0.05, 0.5, 4.9, null], "900 K": [0.049, 0.49, 4.8, 41]}, "b": {"300 K": [0.046, 0.46, 4.4, null], "600 K": [0.044, 0.44, 4.2, null], "900 K": [0.042, 0.42, 4.1, 30]}, "c": {"300 K": [0.047, 0.47, 4.4, null], "600 K": [0.044, 0.44, 4.2, null], "900 K": [0.042, 0.42, 4.0, 27]}}, "fermi_level_above_the_conduction_band_bottom_eV": {"300 K": [-0.06, 0.01, 0.13, null], "600 K": [-0.18, -0.05, 0.11, null], "900 K": [-0.32, -0.13, 0.08, 0.49]}, "conductivity_mass_in_electron_masses": {"300 K": [0.58, 0.59, 0.61, null], "600 K": [0.61, 0.61, 0.63, null], "900 K": [0.63, 0.64, 0.66, 0.86]}, "seebeck_mass_in_electron_masses": {"300 K": [0.57, 0.57, 0.58, null], "600 K": [0.58, 0.58, 0.59, null], "900 K": [0.59, 0.59, 0.6, 0.79]}, "highest_power_factor_over_relaxation_time_1e10_W_per_m_K2_s": {"300 K": 3.1, "600 K": 8.6, "900 K": 16}, "doping_at_that_power_factor_per_cm3": {"300 K": 4e+19, "600 K": 1e+20, "900 K": 2e+20}, "seebeck_coefficient_at_that_power_factor_microvolt_per_K": {"300 K": -131, "600 K": -136, "900 K": -132}, "gap_of_these_bands_eV": 5.57}, "structure": {"origin_choice": 2, "cell": {"a": 7.367, "b": 8.742, "c": 10.716}, "sites": [["Y", "16f", 0.125, 0.4248, 0.125], ["O", "16g", 0.125, 0.125, 0.4919], ["F", "16c", 0, 0, 0]], "relaxed_in": "r²SCAN", "starting_structure": "a calculated one from the Open Quantum Materials Database"}, "ground_state": {"method": "r²SCAN", "program": "dft", "energy_above_hull_meV_per_atom": 64, "magnetic_order": "none"}, "notes_on_the_results": {"notes": ["The bands have a gap of 5.57 eV, against a gap of 5.57 eV without spin–orbit coupling.", "Within 0.3 eV of their bottom, the conduction bands have minima at Γ (one valley).", "A null Seebeck coefficient at one doping is where the Fermi level would lie over 0.5 eV beyond the gap, which wasn't calculated.", "The remaining notes are on the crystal's structure and ground state.", "The crystal lies 64 meV per atom above another structure of this formula, a measured one (COD 2106385) in space group R-3m."]}, "run_times": {"this_property": ["r²SCAN+SOC single point with band energies, 3 runs (12 atoms, 4×4×4 k-mesh): from 10 s (bands at 21 k-points) to 27 s (bands at 183 k-points) on 16 vCPUs (AMD EPYC), summing to 48 s.", "BoltzTraP2, band interpolation and Boltzmann transport (12 atoms, 11 bands, 216 irreducible k-points): 9 s on 4 vCPUs (AMD EPYC).", "BoltzTraP2, band interpolation and search for valleys (12 atoms, 11 bands, 216 irreducible k-points): 3 s on 4 vCPUs (AMD EPYC).", "Together these used 14 vCPU-minutes."]}}